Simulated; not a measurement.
{"formula": "La4B4Cl5", "space_group": "C2/m", "property": "orbital make-up of the electronic states", "method": {"name": "r²SCAN, with Löwdin's projections of the states", "program": "our DFT code", "known_error": "In our tests on 61 crystals, our DFT code and VASP agreed within 0.05 eV on a centre and 1 point on a share nine times in ten, but another choice of orbitals often changes a share by 10 to 60% of itself, and typically moves a centre by 0.1 eV, or by 0.3 for an early metal's d and 0.7 for a metal's p."}, "notes": ["Our DFT code projects the states on free atoms' orbitals, made orthogonal by Löwdin's method, and our own script averages over energy, so counts and shares are approximate.", "A shell's centre is the mean energy of the middle 80% of its filled states, over all its element's atoms, and its marks are the means around their 10% and 90% points. Its count includes its share of the bonds, so a formally empty shell has one too.", "Energies are from the Fermi level, and states are counted down to −12 eV, or −17 for La 5d, B 2p and Cl 3p. A shell may have gaps between its marks, so its centre is a mean and needn't be a level. Weight in a distant band can pull a mark far out, and the centre too.", "Densities of states are of both spins, and are converged to about 5%, except beside narrow peaks and in dips. Those at the Fermi level are averaged over about 0.1 eV, so beside a steep edge they take in its tail.", "The rest of the states lies in shells that aren't named, such as most elements' outer s, or in no orbital, as between the atoms. Most metals' empty p shells aren't projected on, so their neighbours' counts and shares take in part of that weight.", "The d shell of La is wide enough to take in part of the neighbours' states, so its weight in the filled states and at the Fermi level can be too high.", "The f shell of La is empty in the free atom, so its count is mixed in from other states, and its weight in the filled states and at the Fermi level depends much on the projection."], "values": {"filled_shells": {"La 5d": {"electrons_per_atom": 1.7, "centre_eV": -3.8, "lower_mark_eV": -7.5, "upper_mark_eV": -0.9}, "La 4f": {"electrons_per_atom": 0.2, "centre_eV": -3.01, "lower_mark_eV": -6.3, "upper_mark_eV": -0.6}, "B 2p": {"electrons_per_atom": 2.3, "centre_eV": -3.76, "lower_mark_eV": null, "upper_mark_eV": -1.2}, "Cl 3p": {"electrons_per_atom": 5.4, "centre_eV": -5.89, "lower_mark_eV": -6.7, "upper_mark_eV": -4.7}}, "states_at_the_fermi_level_per_eV_per_atom": 0.067, "mean_states_per_eV_per_atom_in_ranges_from_the_fermi_level": {"−1.5 to 0 eV": 0.21, "−0.3 to 0 eV": 0.095, "0 to 0.3 eV": 0.088, "0 to 1.5 eV": 0.7}, "shares_at_the_fermi_level_percent": {"La 5d": 50, "B 2p": 29, "La 4f": 14, "Cl 3p": 3, "the rest": 4}, "states_at_the_fermi_level_per_eV_per_atom_of_its_element": {"La 5d": 0.11, "La 4f": 0.031, "B 2p": 0.063, "Cl 3p": 0.005}}, "structure": {"cell": {"a": 16.796, "b": 4.27, "c": 9.365, "beta": 120.67}, "sites": [["La", "4i", 0.1604, 0, 0.2368], ["La", "4i", 0.4397, 0, 0.2036], ["B", "4g", 0, 0.3149, 0], ["B", "4i", 0.0239, 0, 0.9225], ["Cl", "2c", 0, 0, 0.5], ["Cl", "4i", 0.248, 0, 0.8498], ["Cl", "4i", 0.3503, 0, 0.5548]], "relaxed_in": "r²SCAN", "starting_structure": "a calculated one from the Materials Project"}, "ground_state": {"method": "r²SCAN", "program": "our DFT code", "energy_above_hull_meV_per_atom": 0, "magnetic_order": "none"}, "notes_on_the_results": {"notes": ["Part of B 2p lies far down, among the s bands, which pull its lower mark down to −8.8 eV, so that isn't given as a value.", "Within 1.5 eV of the Fermi level the density of states, per eV and atom and averaged over about 0.1 eV, is highest (3.32) at the upper end of that range. Within 1.5 eV of the Fermi level it is lowest (0.038) at −0.80 eV."]}, "run_times": {"this_property": ["Our DFT code, r²SCAN single point with density of states (13 atoms, 9×9×9 k-mesh, 17×17×17 k-mesh for the density of states): 2.7 min on 16 vCPUs (AMD EPYC)."]}}